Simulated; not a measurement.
{"formula": "La3NiWO6S3", "space_group": "P6_3/m", "property": "magnetic ground state among collinear orders", "method": {"name": "r²SCAN", "program": "dft", "known_error": "On oxides and halides that come out as metals without a U in our tests, it told rightly whether a magnet has a net moment or is an antiferromagnet in 25 of 44, and gave moments to 32 of 38 that have no magnetic order. Its competing phases and elements may have used any of our builds. Put on one zero, their energies agreed within 0.13 meV per atom in nine of ten, but about one magnetic run in fifty ended in another state."}, "notes": ["The moments are spins alone, and a site's is that within a sphere whose radius is about 0.4 of its atom's shortest bond.", "The values with spin–orbit coupling rest on a further run, with no atom moved and the spins started along c. All the others leave it out.", "The polarisation is averaged over about 0.1 eV.", "Without a U, r²SCAN can turn an insulating oxide or halide with moments into a metal.", "r²SCAN can give a metal moments that are too large, or that the real one lacks, and can choose the wrong order."], "caution": "Some of these results are doubtful; see the notes after them.", "structure": {"cell": {"a": 9.415, "c": 5.526}, "sites": [["La", "6h", 0.4056, 0.0896, 0.25], ["Ni", "2b", 0, 0, 0], ["W", "2c", "1/3", "2/3", 0.25], ["O", "12i", 0.1627, 0.5273, 0.0257], ["S", "6h", 0.0451, 0.8265, 0.25]], "relaxed_in": "r²SCAN", "starting_structure": "a calculated one from the Alexandria database"}, "values": {"magnetic_order": "ferromagnetic", "kind_of_order_is_decided_in_this_method": false, "net_moment_μB_per_formula_unit": 1.0, "magnetisation_T": 0.055, "site_moments_μB": {"Ni": 0.69, "S": 0.05}, "spin_polarisation_at_fermi_level_percent": 100, "whole_band_gap_of_the_insulating_spin_eV": 0.83, "with_spin_orbit": {"sizes_of_spin_moments_μB": {"Ni": 0.69}, "net_spin_moment_μB_per_formula_unit": 1.0}, "without_it_on_the_same_k_points": {"sizes_of_spin_moments_μB": {"Ni": 0.69}, "net_spin_moment_μB_per_formula_unit": 1.0}, "list_of_orders": [{"order": "spins opposed in none of the Ni–Ni pairs at 2.76 Å and 2/3 at 9.41 Å", "energy_meV_per_magnetic_atom": -0.3}, {"order": "parallel spins", "energy_meV_per_magnetic_atom": 0}, {"order": "spins opposed in half of the Ni–Ni pairs at 2.76 Å and 2/3 at 9.41 Å", "energy_meV_per_magnetic_atom": 35}, {"order": "spins opposed in half of the Ni–Ni pairs at 2.76 Å and none at 9.41 Å", "energy_meV_per_magnetic_atom": 35}, {"order": "spins opposed in all of the Ni–Ni pairs at 2.76 Å and 2/3 at 9.41 Å", "energy_meV_per_magnetic_atom": 135}]}, "ground_state": {"method": "r²SCAN", "program": "dft", "energy_above_hull_meV_per_atom": 0}, "notes_on_the_results": {"notes": ["By their coarse meshes of k-points, the list's energies can be several meV off.", "The magnetic order is undecided, since the lowest states are too close to rank with confidence. One of them has opposed spins and no net moment, and the values are for another.", "No state is clearly lower than this one, of those found from 11 collinear starts. The list's distances and energies, per Ni, are from rougher runs with fewer k-points, on the structure relaxed from parallel spins. With the full k-points, and relaxed only where that promised a gain, the best other state lies 0.3 meV per Ni lower. That is so slight that parallel spins are shown by convention. The list leaves out further states, from +138 up.", "It is a half-metal, with its gap in the minority spin."]}}